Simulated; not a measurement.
{"formula": "KMnHP3O10", "space_group": "C2/c", "property": "orbital make-up of the electronic states", "method": {"name": "r²SCAN+U (U = 1.7 eV on Mn), with Löwdin's projections of the states", "program": "our DFT code", "known_error": "In our tests on eleven compounds of Cr to Ni, VASP's U, which acts on other orbitals than our DFT code's, gave the d states 1 to 9 points more of the valence edge, in one made the lowest empty state another band's, and moved the d states' centre up by up to 0.4 eV and the anion's p down by up to 0.6 in the five where those were compared, while another choice of orbitals often changes a share by 10 to 60% of itself."}, "notes": ["Our DFT code projects the states on free atoms' orbitals, made orthogonal by Löwdin's method, and our own script averages over energy, so counts and shares are approximate.", "A shell's centre is the mean energy of the middle 80% of its filled states, over all its element's atoms, and its marks are the means around their 10% and 90% points. Its count includes its share of the bonds, so a formally empty shell has one too.", "Energies are from the valence-band top, and states are counted down to −12 eV, or −17 for K 3p. A shell may have gaps between its marks, so its centre is a mean and needn't be a level. Weight in a distant band can pull a mark far out, and the centre too.", "The U lowers the filled states of the shell that it acts on and raises the empty ones, so these figures depend on its size.", "The shares of the highest filled and the lowest empty state are means over any states that are degenerate with them. Those within 0.3 eV can differ, since a flatter band nearby can outweigh that state.", "The rest of the states lies in shells that aren't named, such as most elements' outer s, or in no orbital, as between the atoms. Most metals' empty p shells aren't projected on, so their neighbours' counts and shares take in part of that weight.", "The remaining notes are on the crystal's structure and ground state.", "In our tests on oxides, the gap in r²SCAN with a U missed measured ones by 0.5 eV on average, and was about as often too wide as too narrow.", "r²SCAN+U can choose the wrong magnetic order, or give one to a crystal that really has none."], "caution": "Some of these results are doubtful; see the notes after them.", "values": {"filled_shells": {"K 3p": {"electrons_per_atom": 6.0, "centre_eV": -12.01, "lower_mark_eV": -12.1, "upper_mark_eV": -11.9}, "Mn 3d": {"electrons_per_atom": 4.8, "centre_eV": -3.73, "lower_mark_eV": -6.5, "upper_mark_eV": -0.9}, "H 1s": {"electrons_per_atom": 0.4, "centre_eV": -8.4, "lower_mark_eV": -10.5, "upper_mark_eV": -6.0}, "P 3p": {"electrons_per_atom": 1.1, "centre_eV": -6.35, "lower_mark_eV": -10.3, "upper_mark_eV": -2.9}, "O 2p": {"electrons_per_atom": 5.0, "centre_eV": -3.83, "lower_mark_eV": -7.9, "upper_mark_eV": -1.5}}, "shares_within_0.3_eV_of_the_valence_band_top_percent": {"O 2p": 50, "Mn 3d": 43, "P 3p": 1, "the rest": 6}, "shares_within_0.3_eV_of_the_conduction_band_bottom_percent": {"Mn 3d": 64, "O 2p": 22, "P 3p": 3, "the rest": 11}, "shares_of_the_highest_filled_state_percent": {"O 2p": 53, "Mn 3d": 40, "P 3p": 1, "the rest": 6}, "shares_of_the_lowest_empty_state_percent": {"Mn 3d": 66, "O 2p": 18, "P 3p": 3, "the rest": 12}}, "structure": {"cell": {"a": 12.197, "b": 8.177, "c": 9.253, "beta": 109.55}, "sites": [["K", "4e", 0, 0.0503, 0.25], ["Mn", "4c", 0.25, 0.25, 0], ["H", "4d", 0.25, 0.25, 0.5], ["P", "4e", 0, 0.6289, 0.25], ["P", "8f", 0.2078, 0.431, 0.294], ["O", "8f", 0.0654, 0.278, 0.8911], ["O", "8f", 0.0842, 0.4908, 0.6999], ["O", "8f", 0.18, 0.2859, 0.3788], ["O", "8f", 0.2161, 0.0599, 0.1], ["O", "8f", 0.2367, 0.1127, 0.8242]], "relaxed_in": "r²SCAN+U (U = 1.7 eV on Mn)", "starting_structure": "a calculated one from the Materials Project"}, "ground_state": {"method": "r²SCAN+U", "program": "our DFT code", "energy_above_hull_meV_per_atom": 0, "magnetic_order": "antiferromagnetic"}, "notes_on_the_results": {"notes": ["What a shell has below the lowest energy that is counted, as in the 2s bands of N, O and F, is left out, so its count can be short. That limit may run through a band here, so the marks and centres of H 1s and P 3p may depend on it.", "The highest energy at which K 3p holds most of the states is −11.92 eV, and the next band begins 0.35 eV above that.", "The remaining notes are on the crystal's structure and ground state.", "The electrons with a U may settle in several states, and this is the lowest that a search found in this cell."]}, "run_times": {"this_property": ["Our DFT code, r²SCAN+U single point with density of states (64 atoms, 3×3×3 k-mesh, 245-point k-mesh for the density of states, spin-polarised): 4.6 min on 16 vCPUs (AMD EPYC)."]}}